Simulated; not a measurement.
{"formula": "HgH2F3", "space_group": "P2_1/m", "property": "plasma frequency and Fermi velocity", "method": {"name": "r²SCAN+rVV10", "program": "The DFT code and BoltzTraP2 26.3.1", "known_error": "In our tests on 28 metals, its plasma frequencies missed the measured ones by 13% in the median and were mostly too high, most of all in the magnets Fe and FeSn, at 1.7 and 2.6 times the measured."}, "caution": "Some of these results are doubtful; see the notes after them.", "structure": {"cell": {"a": 5.558, "b": 3.308, "c": 7.715, "beta": 96.75}, "sites": [["Hg", "2e", 0.1884, 0.25, 0.0559], ["H", "2e", 0.7197, 0.25, 0.2882], ["H", "2e", 0.7669, 0.25, 0.5609], ["F", "2e", 0.5849, 0.25, 0.1336], ["F", "2e", 0.697, 0.25, 0.6713], ["F", "2e", 0.8495, 0.25, 0.3906]], "relaxed_in": "r²SCAN+rVV10", "starting_structure": "a calculated one from the Alexandria database"}, "values": {"plasma_frequency_eV": null, "rms_fermi_velocity_1e5_m_per_s": null, "resistivity_times_mean_free_path_1e-16_ohm_m2": null}, "ground_state": {"method": "r²SCAN+rVV10", "program": "dft", "energy_above_hull_meV_per_atom": 34, "magnetic_order": "none"}, "notes_on_the_results": {"notes": ["The sums over the Fermi surface are at 300 K, without spin–orbit coupling. The plasma frequency is Drude's, unscreened. All electrons are taken to have one mean free path λ, which isn't calculated. Correlations that make electrons heavier are left out. The figures below failed a check, so they are only a guide, and aren't given as values.", "The plasma frequency is 4.02 eV along b, 0.14 at 18° from a and 0.12 at 18° from the normal to the ab plane, with a root mean square of 2.32. The root-mean-square velocity is 8.09 × 10⁵ m/s. On their own k-mesh, these sums have 0.037 states per eV and atom at the Fermi level.", "The resistivity times λ is 28.9 × 10⁻¹⁶ Ω m² along b, 4700 at 14° from a and 6200 at 14° from the normal to the ab plane, with a harmonic mean of 85.8. A product of over 999 isn't given as a value, since it is only rough, and the k-mesh's noise can make it far too low.", "These figures aren't settled: between the two densest k-meshes that were used, the lowest, the middle and the highest plasma frequency differ by 0.01, 0.01 and 0.30 eV, and their root mean square by 8%.", "A plasma frequency under 0.2 eV may be mostly the k-mesh's noise.", "These figures fail our check of the slopes at some points, where the interpolated ones are about 27% too shallow.", "The remaining notes are on the crystal's structure and ground state.", "The ground state's bands, in r²SCAN+rVV10, touch or overlap only slightly, and that functional can close a real gap."]}, "run_times": {"this_property": ["r²SCAN+rVV10 single point with band energies, 15 runs (12 atoms, 320 k-points): from 8 s (bands at 320 k-points) to 27 s (bands at 1,364 k-points) on 16 vCPUs, summing to 4.7 min.", "BoltzTraP2, band interpolation and Boltzmann transport, 4 runs (12 atoms, 2 bands): from 3 s (144 irreducible k-points) to 44 s (2,926 irreducible k-points) on 4 vCPUs (AMD EPYC), summing to 56 s.", "BoltzTraP2, band interpolation and Boltzmann transport (12 atoms, 2 bands, 8,184 irreducible k-points): 2.9 min on 32 vCPUs (AMD EPYC).", "Together these used 2.9 vCPU-hours."]}}